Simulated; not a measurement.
{"series": "Te in place of Se at the dislocations of ZnSe", "what_changes": "the dislocation", "about": "These values are gathered from the members' own records, and the series may have further members that aren't given here. A pair of members is compared in the methods that have both. The methods disagree on it if two put it in opposite orders, each by more than any stated margin, and it's otherwise too close to tell if one is within that margin. Signs are counted likewise. A percentage is null where the mean size is within the margin. Agreement between methods doesn't show that they're right.", "quantities": [{"quantity": "the binding energy at the best place found, with the Fermi level at mid-gap unless a note says otherwise, in eV (positive for attraction)", "methods_and_checks": ["Plane-wave PAW DFT, on periodic arrays of dislocations 1 to 4 nm apart. r²SCAN relaxed the structures, and the other methods are single points. This kind of calculation missed its small check against measurements. In Si, r²SCAN binds neutral O 44% and neutral B 90% more strongly than measured, and neutral Au 53% more weakly, though measurements average over sites. A weaker check of sites, mostly against images of nitride alloys, passed with 9 of 10: in eight cases in GaN, AlN and diamond (four from one experiment) r²SCAN puts the solute on the observed side of the core, as its size alone would, and in GaN it picks the dislocation that gathers more Al, but not the one that gathers more Mg. Binding energies in other hosts, and the charge levels, are unchecked."], "members": [{"member": "30° Shockley partial (Se core)", "note": "Its charge is +2 at the core and 0 in the perfect crystal. Its record lists doubts.", "r²SCAN": -0.06, "dielectric-dependent r²SCAN hybrid": 0.03}, {"member": "30° Shockley partial (Zn core)", "r²SCAN": 0.14, "HSE06": 0.14, "dielectric-dependent r²SCAN hybrid": 0.14}, {"member": "perfect screw dislocation (glide set)", "r²SCAN": 0.12, "HSE06": 0.13, "dielectric-dependent r²SCAN hybrid": 0.12}]}]}